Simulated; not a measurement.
{"formula": "Zn2Fe3RhO8", "space_group": "R-3m", "property": "lattice thermal conductivity", "of": {"temperature_K": 600}, "method": {"name": "the phonons' Boltzmann equation with three-phonon, four-phonon and isotope scattering but none by spins, and wave-like tunnelling between branches, on forces from r²SCAN+U", "program": "The DFT code, phono3py 4.13 and FourPhonon 1.3, with our own scripts for the force constants", "known_error": "In our test of r²SCAN near 300 K on 44 crystals that are bonded in three dimensions, it lay typically 13% above single crystals' measured values and 50% above polycrystals', and one in ten was off by a factor of 2. None of those was a metal or a magnet, or held hydrogen."}, "notes": ["The crystal is taken as perfectly ordered, and any mixing of its elements on one kind of site, as in a solid solution, would usually lower the conductivity, and greatly if their masses differ widely.", "The conductivity is a mean over directions, for the perfect lattice as it is at 0 K, whether or not that survives to this temperature.", "The force constants were fitted to the forces in 46 randomly displaced supercells, with Born charges found by perturbation theory with PBEsol+U, on the crystal as relaxed in that, with a U of 3.5 eV on Fe.", "The forces are those of the antiferromagnetic state that was calculated, at 0 K. Heat that the spins carry is left out, and so is their scattering of phonons. That scattering would lower the lattice's part, above all where the spins are disordered. In our test at 300 K, MnF₂, MnO and MnTe, and NiO and Fe₂O₃ with a U, came out at 0.7 to 1.4 times their measured conductivities, but Cr₂O₃ at 3.4 times.", "The strongest bonds set the cubic forces' share, which says little of a loosely held atom.", "The carriers' medians are weighted by the heat that each mode carries, and that of the free path needn't be the product of the other two. These medians follow whichever modes still carry the heat, so more scattering can raise them.", "Branches are counted from the lowest at each wavevector.", "The phonons' mesh has 729 wavevectors, and a listed mode's share of the heat is that of all its equivalent wavevectors together. The modes nearest Γ also stand for the longer waves that the mesh misses, so their shares, and those of the lowest frequencies, depend on the mesh.", "Tunnelling between branches is in the conductivity, and is left out of the shares of the heat and of the medians.", "An element's sites are numbered in the order in which the structure lists them.", "The heat capacity and the diffusivity too are the vibrations' alone.", "Wavevectors q are in the reciprocal axes of the conventional cell.", "The remaining notes are on the crystal's structure and ground state.", "In our tests on oxides, the gap in r²SCAN with a U missed measured ones by 0.5 eV on average, and was about as often too wide as too narrow.", "r²SCAN+U can choose the wrong magnetic order, or give one to a crystal that really has none."], "values": {"conductivity_W_per_m_K": 9.6, "conductivity_by_axis_W_per_m_K": {"a": 9.5, "b": 9.5, "c": 9.9}, "isotopically_pure_conductivity_W_per_m_K": 9.7, "conductivity_in_100_nm_grains_W_per_m_K": 5.6, "frequency_below_which_heat_is_carried_in_100_nm_grains_cm-1": {"50%": 86, "90%": 235}, "percent_of_heat_by_the_lowest_three_branches_in_100_nm_grains": 75, "lattice_thermal_diffusivity_mm2_per_s": 2.7, "isochoric_heat_capacity_MJ_per_m3_K": 3.56, "heat_carriers": {"median_free_path_nm": 73, "median_speed_km_per_s": 3.3, "median_lifetime_ps": 16, "percent_of_heat_capacity_that_carries_half_the_heat": 0.46}, "frequency_below_which_heat_is_carried_cm-1": {"50%": 65, "90%": 175}, "percent_of_heat_by_frequency_cm-1": {"0 to 25": 7, "25 to 50": 22, "50 to 75": 34, "75 to 100": 15, "100 to 125": 7, "125 to 150": 3, "150 to 175": 2, "175 to 200": 2, "200 to 225": 2, "225 to 250": 1, "over 250": 5}, "percent_of_heat_by_branch": {"1": 27, "2": 35, "3": 24, "4": 1, "5": 1, "6": 1, "7 to 42": 12}, "modes_that_carry_the_most_heat": [{"branch": 3, "at": "q = (1/9, 0, 0)", "equivalent_wavevectors": 6, "frequency_cm-1": 50, "speed_km_per_s": 6.9, "lifetime_ps": 33, "percent_of_heat": 6.8}, {"branch": 2, "at": "q = (1/9, 0, 0)", "equivalent_wavevectors": 6, "frequency_cm-1": 26, "speed_km_per_s": 3.5, "lifetime_ps": 99, "percent_of_heat": 5.3}, {"branch": 2, "at": "q = (1/9, 0, 1/3)", "equivalent_wavevectors": 6, "frequency_cm-1": 39, "speed_km_per_s": 3.7, "lifetime_ps": 75, "percent_of_heat": 4.0}, {"branch": 1, "at": "q = (1/9, 0, 0)", "equivalent_wavevectors": 6, "frequency_cm-1": 22, "speed_km_per_s": 3.1, "lifetime_ps": 90, "percent_of_heat": 3.7}, {"branch": 2, "at": "q = (0, 1/9, 1/3)", "equivalent_wavevectors": 6, "frequency_cm-1": 38, "speed_km_per_s": 3.6, "lifetime_ps": 68, "percent_of_heat": 3.5}, {"branch": 3, "at": "q = (0, 0, 1/3)", "equivalent_wavevectors": 2, "frequency_cm-1": 54, "speed_km_per_s": 7.0, "lifetime_ps": 38, "percent_of_heat": 3.2}, {"branch": 3, "at": "q = (1/9, 0, 1/3)", "equivalent_wavevectors": 6, "frequency_cm-1": 71, "speed_km_per_s": 6.6, "lifetime_ps": 17, "percent_of_heat": 3.0}, {"branch": 1, "at": "q = (0, 1/9, 1/3)", "equivalent_wavevectors": 6, "frequency_cm-1": 37, "speed_km_per_s": 3.5, "lifetime_ps": 60, "percent_of_heat": 2.9}], "heat_capacity_weighted_anharmonic_linewidth_percent_of_frequency": 3.1, "cubic_forces_at_classical_thermal_displacements_percent_of_harmonic": 23, "four_phonon_percent_of_heat_carrying_phonons_scattering": 10, "tunnelling_percent_of_conductivity": 6}, "structure": {"cell": {"a": 5.986, "c": 14.63}, "sites": [["Zn", "6c", 0, 0, 0.373], ["Fe", "9d", 0.5, 0, 0.5], ["Rh", "3a", 0, 0, 0], ["O", "6c", 0, 0, 0.2395], ["O", "18h", 0.155, 0.845, 0.0874]], "relaxed_in": "r²SCAN+U (U = 2.5 eV on Fe)", "starting_structure": "a guess, made by putting other elements into another crystal's structure, and relaxing or resizing it with learned potentials"}, "ground_state": {"method": "r²SCAN+U", "program": "dft", "energy_above_hull_meV_per_atom": 0, "magnetic_order": "antiferromagnetic"}, "notes_on_the_results": {"notes": ["The conductivity would be 10% higher without four-phonon scattering, and unchanged in the relaxation-time approximation.", "Our own correction for the longest sound waves, which phono3py's mesh samples poorly, gives 15% of the conductivity.", "The grains' walls are taken to scatter every phonon. The conductivity in grains includes 0.60 W/(m K) of tunnelling, which was calculated again with the walls' scattering added to the modes' widths.", "Tunnelling isn't calculated again for the mean values without four-phonon scattering and with one isotope of each element, but is held at 0.60 W/(m K).", "By the fitted force constants, the lowest optical mode at Γ is 130 cm⁻¹, moving the atoms mostly perpendicular to c, with 93% of its kinetic energy on Fe; and the lowest mode of the waves that double the cell, at q = (1/2, 0, 1/2), is 89 cm⁻¹, moving the atoms mostly along c, with 35% of its kinetic energy on Fe, 22% on Rh, 22% on Zn and 21% on O (17% on O2). A mode can be low because its atoms are heavy, so these shares needn't show which atom is held most loosely.", "A separate calculation of its harmonic spectrum, by frozen waves, found no imaginary mode at its own wavevectors."]}, "run_times": {"this_property": ["Drawing of randomly displaced supercells: 3 s on 4 vCPUs (AMD EPYC).", "r²SCAN+U single point, 50 runs (spin-polarised): from 21 s (84 atoms, 6 k-points) to 2.5 min (140 atoms, 12 k-points) on 16 vCPUs (AMD EPYC), summing to 52 min.", "PBEsol+U single point (28 atoms, 32 k-points, spin-polarised): 21 s on 4 vCPUs (AMD EPYC).", "PBEsol+U single point, 2 runs (28 atoms, spin-polarised): 15 s (200 k-points) and 18 s (196 k-points) on 16 vCPUs (AMD EPYC).", "PBEsol+U relaxation (28 atoms, 64 k-points, spin-polarised, 5 steps): 15 s on 16 vCPUs (AMD EPYC).", "PBEsol+U single point with band energies, 2 runs (28 atoms, 196 k-points, spin-polarised): 19 s (bands at 14 k-points) and 23 s (bands at 49 k-points) on 16 vCPUs (AMD EPYC).", "PBEsol+U DFPT permittivity and Born charges with their ground state (28 atoms, 108 k-points, further k-points of its own for the field's response, spin-polarised): 83 s on 16 vCPUs (AMD EPYC).", "phono3py and FourPhonon, phonon Boltzmann transport with three-phonon scattering and randomly sampled four-phonon processes, after a fit of force constants to given forces (14 atoms, 729 three-phonon q-points): 5.8 min on 16 vCPUs (Intel Xeon).", "Together these used 16 vCPU-hours."]}}